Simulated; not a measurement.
{"formula": "SrZrO3", "space_group": "Pm-3m", "property": "Seebeck coefficient against doping and temperature", "of": {"carriers": "holes"}, "method": {"name": "Boltzmann equation at a constant relaxation time, on r²SCAN's bands with spin–orbit coupling", "program": "The DFT code and BoltzTraP2 26.3.1"}, "notes": ["BoltzTraP2 interpolated the bands from 149 k-points that symmetry leaves distinct, and misses further points near the edges by about 1 meV.", "Each mass is that of one parabolic band with as many holes and the same conductivity or Seebeck coefficient.", "While one sign of carrier conducts, the coefficient depends on how the relaxation time changes with energy, and not on its length. The second set of values has scattering in proportion to the density of states, which in doped crystals missed measurements by more, nearly always falling short, and sometimes had the wrong sign.", "Doping only moves the Fermi level in the static crystal's bands, which is crude at 10²¹ per cm³. Phonon drag and polarons are left out, and whether the crystal can be so doped or so heated isn't calculated.", "The remaining notes are on the crystal's structure and ground state.", "The gap in r²SCAN is typically 20 to 30% too narrow, by our tests."], "caution": "Some of these results are doubtful; see the notes after them.", "structure": {"cell": {"a": 4.147}, "sites": [["Sr", "1a", 0, 0, 0], ["Zr", "1b", 0.5, 0.5, 0.5], ["O", "3c", 0, 0.5, 0.5]], "relaxed_in": "r²SCAN", "starting_structure": "a calculated one from the Materials Project"}, "values": {"net_doping_per_cm3": [1e+18, 1e+19, 1e+20, 1e+21], "seebeck_coefficient_microvolt_per_K": {"300 K": [729, 531, 335, 153], "600 K": [809, 611, 413, 219], "900 K": [855, 657, 459, 263]}, "seebeck_coefficient_with_scattering_by_density_of_states_microvolt_per_K": {"300 K": [660, 462, 272, 123], "600 K": [775, 577, 380, 196], "900 K": [826, 627, 429, 236]}, "conductivity_over_relaxation_time_1e18_per_ohm_m_s": {"300 K": [0.014, 0.14, 1.4, 14], "600 K": [0.014, 0.14, 1.4, 14], "900 K": [0.014, 0.14, 1.4, 14]}, "fermi_level_below_the_valence_band_top_eV": {"300 K": [-0.15, -0.09, -0.02, 0.05], "600 K": [-0.35, -0.23, -0.11, 0.02], "900 K": [-0.58, -0.4, -0.22, -0.03]}, "conductivity_mass_in_electron_masses": {"300 K": [2.0, 2.0, 2.0, 2.0], "600 K": [2.0, 2.0, 2.0, 2.0], "900 K": [2.0, 2.0, 2.0, 2.1]}, "seebeck_mass_in_electron_masses": {"300 K": [6.2, 6.2, 6.2, 6.3], "600 K": [5.8, 5.8, 5.8, 5.6], "900 K": [5.5, 5.5, 5.5, 5.4]}, "highest_power_factor_over_relaxation_time_1e10_W_per_m_K2_s": {"300 K": 33, "600 K": 66, "900 K": 95}, "doping_at_that_power_factor_per_cm3": {"300 K": 1e+21, "600 K": 1e+21, "900 K": 1e+21}, "seebeck_coefficient_at_that_power_factor_microvolt_per_K": {"300 K": 153, "600 K": 219, "900 K": 263}, "gap_of_these_bands_eV": 3.87}, "ground_state": {"method": "r²SCAN", "program": "dft", "energy_above_hull_meV_per_atom": 51, "magnetic_order": "none"}, "notes_on_the_results": {"notes": ["The bands have a gap of 3.87 eV, against a gap of 3.90 eV without spin–orbit coupling.", "Within 0.3 eV of their top, the valence bands have maxima at R (one valley, shared by 2 bands), at R (one valley, 0.02 eV lower) and at Γ (one valley, shared by 2 bands, 0.28 eV lower). Valleys with a barrier of under 15 meV between them count as one.", "The highest power factor is sought among the dopings of 10¹⁷ to 10²¹ per cm³ that give the coefficient the carriers' own sign, and leave the Fermi level within 0.5 eV of the gap. At 300, 600 and 900 K it is still rising at one of those limits.", "The remaining notes are on the crystal's structure and ground state.", "The crystal lies 51 meV per atom above another structure of this formula, a measured one (COD 1528398) in space group Pnma."], "on_the_method": {"known_error": "In our only tests with gaps over 1 eV in r²SCAN, on three oxides and TiCoSb, whose gaps reach 2.2 eV, it fell short of all 14 measured coefficients, typically by a third."}}, "run_times": {"this_property": ["r²SCAN+SOC single point with band energies, 2 runs (5 atoms, 128 k-points): 8 s (bands at 18 k-points) and 12 s (bands at 35 k-points) on 4 vCPUs (AMD EPYC).", "r²SCAN+SOC single point with band energies (5 atoms, 128 k-points, bands at 136 k-points): 8 s on 16 vCPUs (AMD EPYC).", "BoltzTraP2, band interpolation and Boltzmann transport (5 atoms, 9 bands, 149 irreducible k-points): 10 s on 4 vCPUs (Intel Xeon).", "BoltzTraP2, band interpolation and search for valleys (5 atoms, 9 bands, 149 irreducible k-points): 4 s on 4 vCPUs (Intel Xeon).", "Together these used 4.4 vCPU-minutes."]}}